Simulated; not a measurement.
{"fragment": "CHCHCHC(CH)CHC", "formula": "C7H5", "covered_by": "I*, 3 in the cell, or 3.0 a nm²", "face": "Rh(111)", "about": "Part of a network of reactions for the thermal atomic layer deposition of Rh on itself. The slab was cut from the crystal at rev-vdW-DF2's lattice (a = 3.811 Å), and is 6.6 Å thick, with its lowest 50% of atoms held. In rev-vdW-DF2's tests of this slab with Cl, CO and an adatom, a finer k-mesh than the energies' moved an energy of adsorption by up to 0.01 eV (0.6%), a wider cell (where the site was the same) by 0.04 eV (2.1%), and more held layers by 0.06 eV (3.0%), where the percentages are of those energies' mean size. The clean slab has no moment in rev-vdW-DF2, but r²SCAN+rVV10 has a magnetic state that is 3 meV an atom lower, which isn't used.", "method": "Plane-wave PAW DFT in our DFT code. rev-vdW-DF2 made the structures and vibrations, from starts that learned potentials proposed, and r²SCAN+rVV10, optB88-vdW and RPBE are single points on those structures. optB88-vdW is close kin to rev-vdW-DF2, so their agreement shows little. RPBE has no dispersion, so it binds large fragments too weakly, to the slab and to each other. A star marks what is adsorbed. Energies are electronic, with no zero-point energy unless they say so. PET-MAD ran with D3 dispersion. The slab is Rh64, with its lowest 32 atoms held, in a cell of 1.01 nm² by 22.5 Å, with a dipole correction. Its k-mesh is 2×2 shifted for structures and 3×3 shifted for energies, which are extrapolated from a Gaussian smearing of 0.2 eV. Each energy had a search for lower electronic states. rev-vdW-DF2's also tested for a magnet, and the other methods have spin only where it found one. In a bond or a structure the slab's atoms are marked (s) and the layer's (l), and z is from the slab's highest atom under the layer alone. Atoms count as bonded within 1.22 times the sum of their covalent radii plus 0.1 Å, and hollows of different stacking aren't told apart. Wavenumbers are with the slab held still, so by the reduced mass the stretch of a bond to one of its atoms is too low, by up to about half where that atom is much the lighter. The layer is held still too, so the stretch of a heavy atom's bond to one of its light atoms can be several times too low. The layer's copies are spectators, and whatever the equation names is added to them. Every structure has that same count, which stay whole on the slab but are arranged anew, and its energy is taken against the layer alone, as its own search arranged it, which needn't be the lowest way. What is added can squeeze the spectators into the rest of a small cell, which can cost more than on a wide face at this coverage. Only a metal atom that is added, bare or in a complex, may bond to spectators, and not if one of its ligands is their like. Any other bond to one counts as another species, and so as another step. Whether such a layer would form, or last at a process's temperature, isn't tested here.", "the_layer_alone_in_rev-vdW-DF2": {"copies_by_their_bonds": {"I to 3 Rh": 3}}, "known_errors": ["Against 9 binding energies of H, O and small molecules on Ru, Rh and Ir, derived from measurements, the mean absolute error was 0.33 eV (29% of the mean size) in rev-vdW-DF2, 0.49 (43%) in r²SCAN+rVV10, 0.33 (29%) in optB88-vdW and 0.29 (25%) in RPBE. In rev-vdW-DF2, all of them were too strong. RPBE's error is mostly that of NH₃ and two alkanes, which it binds too weakly or not at all. In rev-vdW-DF2, 7 differences between them of over 0.2 eV (0.61 on average) were 25% off, and 100% had the right sign. So rev-vdW-DF2 missed our pass mark (0.2 eV and 25%, with differences under 50% off and 85% right in sign). Trends between faces are barely tested. No measured case had a halogen, a precursor or a large ligand, or was on Mo or a compound.", "That check is of clean faces. Among spectators only two values were checked, water's binding among O on Ru and CO's barrier to burning among O on Rh (with 0.44 of a layer, against the measured 0.5), and the mean absolute error was 0.18 eV (20% of the mean size) in rev-vdW-DF2, 0.33 (37%) in r²SCAN+rVV10, 0.18 (21%) in optB88-vdW and 0.27 (30%) in RPBE. These are too few for a pass.", "A lower arrangement may exist. A fragment that is no step's reactant has seldom had such a start.", "Of 161 random states and tops on covered faces, a search twice as long from another seed found one lower by over 0.1 eV for 29 (18%), by 1.12 eV at most, and only a higher one for 25. It found one for 1 of the 2 that had none.", "In 14 random cases with no spin in the narrower cells, VASP's r²SCAN+rVV10 gave the saddles' heights over their two ends within 0.008 eV of this program's on average (1.0% of their mean size), and 0.04 eV at worst."], "search": "The learned potential PET-MAD relaxed 72 starts, and then 32 changes to the lowest. Some were set aside, as it broke up (23 starts); it bonded to a spectator (7 starts). Another learned potential relaxed the lowest again. DFT relaxed 2 of the proposed structures.", "reaction": "7 CH4(g) → CHCHCHC(CH)CHC* + 11.5 H2(g)", "its_energy_eV": {"covered": {"rev-vdW-DF2": 7.38, "r²SCAN+rVV10": 8.08, "optB88-vdW": 7.59, "RPBE": 10.34, "range": "2.96 eV, 35% of their mean size (0.70 eV without RPBE)", "signs": "agree"}, "clean": {"rev-vdW-DF2": 6.6, "r²SCAN+rVV10": 7.23, "optB88-vdW": 6.88, "RPBE": 9.37}}, "rise_from_the_clean_face_eV": {"rev-vdW-DF2": 0.78, "r²SCAN+rVV10": 0.84, "optB88-vdW": 0.71, "RPBE": 0.97, "range": "0.26 eV, 32% of their mean size (0.13 eV without RPBE)", "signs": "agree"}, "in_rev-vdW-DF2": {"bonded": "C to 3 Rh; C to 1 Rh (×4); C to 2 Rh (×2)", "bonded_on_the_clean_face": "C to 3 Rh (×2); C to 1 Rh (×4); C to 2 Rh", "bonds_to_the_slab_Å": {"C1–Rh(s)": [1.94, 1.99, 1.99], "C2–Rh(s)": [2.28], "C4–Rh(s)": [2.17], "C5–Rh(s)": [2.03, 2.03], "C7–Rh(s)": [2.19], "C9–Rh(s)": [2.22], "C11–Rh(s)": [2.04, 2.08]}, "own_bonds_Å": {"C1–C2": 1.42, "C2–C4": 1.49, "C4–C5": 1.48, "C4–C7": 1.43, "C7–C9": 1.46, "C9–C11": 1.43}, "bader_charge_e": -0.7, "bader_charges_e": {"C1": -0.32, "C2": -0.06, "C4": -0.06, "C5": -0.18, "C7": -0.07, "C9": -0.06, "C11": -0.23}, "work_function_eV": {"the_layer_alone": 4.59, "with_it": 4.26}, "wavenumbers_cm-1": "185 224 284 332 358 389 420 443 506 524 554 560 593 627 695 739 747 780 816 842 873 959 1064 1073 1099 1147 1170 1247 1307 1356 1395 2954 2986 3016 3054 3055", "to_the_nearest_spectators_Å": ["H12–I(l) 2.87", "H6–I(l) 3.03", "H3–I(l) 3.20"], "structure_Å": "C1 0.00 0.00 1.22; C2 -0.50 -1.01 2.08; H3 -1.27 -0.88 2.86; C4 0.37 -2.21 1.99; C5 1.76 -1.84 1.64; H6 2.38 -1.42 2.45; C7 -0.03 -3.57 2.17; H8 -1.01 -3.79 2.60; C9 0.98 -4.63 2.18; H10 0.79 -5.48 2.85; C11 2.30 -4.42 1.69; H12 3.13 -4.87 2.26; Rh(s) -1.39 -0.73 0.00; Rh(s) 1.43 -0.68 0.01; Rh(s) -0.03 1.64 0.19; Rh(s) -0.08 -3.06 0.04; Rh(s) 2.68 -3.01 0.26; Rh(s) 1.33 -5.37 0.11; I(l) 5.73 -6.10 2.33; I(l) 4.10 1.07 2.19; I(l) -4.10 -2.21 2.20"}, "run_times": ["a search for a fragment's layers with the learned potential PET-MAD (74 atoms): 710 s on 16 vCPUs (AMD EPYC).", "anneals by molecular dynamics, and relaxations with a learned potential, and not DFT (67 atoms): 91 s on one shared H100.", "relaxations with a learned potential, and not DFT, 2 runs (67 to 79 atoms): 1 s each on one shared H100.", "rev-vdW-DF2 relaxation of a slab in our DFT code, 7 runs (67 to 79 atoms): 32 to 254 s each on 16 vCPUs (AMD EPYC, Intel Xeon).", "rev-vdW-DF2 single point on a slab in our DFT code, with a search for lower electronic states, 3 runs (67 to 79 atoms): 73 to 229 s each on 16 vCPUs (AMD EPYC, Intel Xeon).", "a search for a fragment's poses with the learned potential PET-MAD (76 atoms): 555 s on 16 vCPUs (AMD EPYC).", "a search for a fragment's poses among spectators with the learned potential PET-MAD (79 atoms): 374 s on 16 vCPUs (Intel Xeon).", "r²SCAN+rVV10 single point on a slab in our DFT code, with a search for lower electronic states, 2 runs (67 to 79 atoms): 119 to 691 s each on 16 vCPUs (AMD EPYC, Intel Xeon).", "optB88-vdW single point on a slab in our DFT code, with a search for lower electronic states, 2 runs (67 to 79 atoms): 34 to 55 s each on 16 vCPUs (AMD EPYC).", "RPBE single point on a slab in our DFT code, with a search for lower electronic states, 2 runs (67 to 79 atoms): 30 to 47 s each on 16 vCPUs (AMD EPYC).", "rev-vdW-DF2 force constants of an adsorbate by finite differences in our DFT code, 2 runs (79 atoms): 1,795 to 1,814 s each on 16 vCPUs (Intel Xeon)."]}